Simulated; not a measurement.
{"formula": "LiCaSn", "space_group": "P-6m2", "property": "electron–phonon coupling and superconductivity", "method": {"name": "Harmonic phonons and their coupling to the electrons by linear response in r²SCAN, without spin–orbit coupling, and then the isotropic Eliashberg equations, with an assumed μ* of 0.13, the conventional value (arXiv:cond-mat/9604124), which we take at the phonons' root mean square energy", "program": "dft", "known_error": "In our tests on 39 superconductors it gave 0.3 to 5.5 times the measured transition temperature, and typically 1.3 times, on 20 its λ was typically 1.5 times the value inferred from experiment, and a few metals that hardly superconduct, or don't, got transitions of up to 12 K."}, "notes": ["The mesh of phonons stands for a supercell 15 Å wide. The electrons' smearing of 0.4 eV, with which the phonons were calculated, can hide a weak charge-density wave. For the sums over the Fermi surface, the phonons and their coupling were interpolated onto a much denser mesh.", "With an eighth of the points on the mesh for the Fermi surface, λ comes out within 1%. The full mesh's density of states is within 3% of the converged one. The phonons' own mesh wasn't refined. At q = (0.5, 0, 0) and q = (0.5, 0, 0.5) in the reciprocal axes of the cell that is given, where a distortion would double the primitive cell, the phonons are merely interpolated, so an instability there could be missed.", "A transition temperature of zero means that none was found down to 0.1 K."], "values": {"electron_phonon_coupling_lambda": 0.28, "lambda_by_the_element_that_moves": {"Li": 0.06, "Ca": 0.09, "Sn": 0.13}, "three_lowest_branches_share_of_lambda_percent": 25, "most_strongly_coupled_share_of_the_zone_that_gives_half_of_lambda_percent": 30, "superconducting_temperature_K": 0.0, "superconducting_temperature_at_other_mu_star_K": {"0.10": 0, "0.16": 0}, "superconducting_temperature_anisotropic_K": 0.0, "sommerfeld_coefficient_with_phonon_enhancement_mJ_per_K2_per_mol_of_formula_units": 2.9, "states_of_both_spins_at_fermi_level_per_eV_per_atom": 0.32, "plasma_energy_eV": 2.5, "root_mean_square_fermi_speed_1e6_m_per_s": 0.44, "coupling_weighted_logarithmic_mean_phonon_energy_meV": 13, "coupling_weighted_root_mean_square_phonon_energy_meV": 20, "lambda_times_mean_square_phonon_energy_meV2": 110, "phonon_energy_below_which_half_of_lambda_lies_meV": 12, "highest_phonon_energy_meV": 45}, "structure": {"cell": {"a": 4.902, "c": 10.809}, "sites": [["Li", "1a", 0, 0, 0], ["Li", "2h", "1/3", "2/3", 0.303], ["Ca", "1f", "2/3", "1/3", 0.5], ["Ca", "2i", "2/3", "1/3", 0.1672], ["Sn", "1c", "1/3", "2/3", 0], ["Sn", "2g", 0, 0, 0.3538]], "relaxed_in": "r²SCAN", "starting_structure": "a calculated one from the Materials Project"}, "ground_state": {"method": "r²SCAN", "program": "dft", "energy_above_hull_meV_per_atom": 0, "magnetic_order": "none"}, "notes_on_the_results": {"notes": ["The remaining notes are on the crystal's structure and ground state.", "The crystal's relaxation began in space group P3m1 with 9 atoms in the primitive cell, and ended within 0.03 Å of the higher symmetry of space group P-6m2."]}, "run_times": {"this_property": ["r²SCAN single point, 2 runs (9 atoms): 9 s (75 k-points) and 27 s (500 k-points) on 4 vCPUs (Intel Xeon).", "r²SCAN relaxation (9 atoms, 256 k-points, 3 steps): 6 s on 16 vCPUs (AMD EPYC).", "r²SCAN DFPT electron–phonon coupling with its ground state, Boltzmann resistivity and Eliashberg equations (9 atoms, 144 k-points, 18-point q-mesh, 3,888-point fine k- and q-mesh): 8.0 min on 60 vCPUs (AMD EPYC).", "Together these used 8.0 vCPU-hours."]}}